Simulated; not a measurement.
{"formula": "Ba2ZnSc(BO3)3", "space_group": "P-1", "property": "relaxed structure and formation energy", "method": {"name": "r²SCAN", "program": "dft", "known_error": "On oxides and halides in our tests, it missed measured formation enthalpies by 0.07 eV per atom and volumes by 1% on average. Its competing phases and elements may have used any of our builds. Put on one zero, their energies agreed within 0.13 meV per atom in nine of ten, but about one magnetic run in fifty ended in another state."}, "notes": ["A learned potential took the relaxation's first steps, and DFT finished it. No distortion of lower symmetry was looked for, except any that an order of spins or orbitals brings, so the crystal may be unstable against one.", "The hull is built from a list of measured and predicted phases of these elements, in the same method. Most of those were relaxed by a learned potential and then loosely by DFT, which in a few left the potential's cell as it was.", "In our tests the cohesive energies of 22 transition metals missed by 0.4 eV per atom on average, and a compound carries its elements' errors in proportion.", "A label such as Ba1 counts that element's sites, in the structure's order.", "Our list of phases has no other structure of this formula, so none was compared.", "The gap in r²SCAN is typically 20 to 30% too narrow, by our tests."], "values": {"formation_energy_eV_per_atom": -2.938, "energy_above_hull_meV_per_atom": 0, "cohesive_energy_eV_per_atom": 6.3, "band_gap_eV": 4.8, "gap_is_direct": false, "least_direct_gap_eV": 4.86, "density_g_per_cm3": 4.49, "volume_Å3_per_atom": 12.99, "magnetic_order": "none", "dimensions_of_bonding": 3, "is_polar": false, "nearest_neighbours_Å": {"B–O": 1.37, "Zn–O": 1.92, "Sc–O": 2.07, "Ba–O": 2.67}, "neighbours": {"Ba1": "9 O at 2.73 to 2.97 Å", "Ba2": "10 O at 2.67 to 3.28 Å [1 more O at 3.68 Å]", "Zn": "4 O at 1.92 to 2.13 Å [ZnO₄, with angles of 94 to 125°]", "Sc": "6 O at 2.07 to 2.25 Å [ScO₆ octahedron, angles 83 to 100°]", "B1, B2 and B3": "3 O at 1.37 to 1.39 Å", "O1 and O9": "1 B at 1.38 Å, 1 Sc at 2.07 to 2.10 Å (B–O–Sc 133 to 162°) and 3 Ba at 2.79 to 3.28 Å", "O2, O4 and O6": "1 B at 1.37 to 1.38 Å, 1 Sc at 2.09 to 2.11 Å (B–O–Sc 113 to 126°) and 2 Ba at 2.67 to 2.94 Å", "O3, O5 and O8": "1 B at 1.38 Å, 1 Zn at 1.92 to 1.98 Å (B–O–Zn 107 to 119°) and 2 Ba at 2.71 to 3.00 Å", "O7": "1 B at 1.39 Å, 1 Zn at 2.13 Å, 1 Sc at 2.25 Å and 1 Ba at 2.91 Å"}, "shortest_distances_of_other_pairs_Å": {"Ba–B": 3.05, "Zn–Sc": 3.52, "Ba–Zn": 3.6, "Ba–Sc": 3.61, "Ba–Ba": 3.86, "Zn–Zn": 3.97}, "lowest_mixture_of_other_formulas": [{"formula": "Ba3Sc(BO3)3", "space_group": "P6_3cm", "share_of_atoms": 0.4, "formation_energy_eV_per_atom": -3.155, "structure_is_from": "the Materials Project"}, {"formula": "Ba2Sc2(B2O5)(BO3)2", "space_group": "C2/c", "share_of_atoms": 0.356, "formation_energy_eV_per_atom": -3.159, "structure_is_from": "the Materials Project"}, {"formula": "Ba2Zn2B6O13", "space_group": "P-1", "share_of_atoms": 0.144, "formation_energy_eV_per_atom": -2.634}, {"formula": "ZnO", "space_group": "P6_3mc", "share_of_atoms": 0.1, "formation_energy_eV_per_atom": -1.636, "structure_is_from": "the Materials Project"}], "energy_above_that_mixture_meV_per_atom": -8}, "structure": {"cell": {"a": 6.434, "b": 8.354, "c": 9.123, "alpha": 112.25, "beta": 103.51, "gamma": 102.35}, "sites": [["Ba", "2i", 0.0511, 0.3689, 0.2645], ["Ba", "2i", 0.2411, 0.9076, 0.2971], ["Zn", "2i", 0.4047, 0.2171, 0.0263], ["Sc", "2i", 0.3172, 0.3277, 0.6549], ["B", "2i", 0.1672, 0.9683, 0.6762], ["B", "2i", 0.2763, 0.521, 0.9852], ["B", "2i", 0.4477, 0.6885, 0.62], ["O", "2i", 0.0137, 0.1767, 0.4548], ["O", "2i", 0.1426, 0.3802, 0.8277], ["O", "2i", 0.1705, 0.0058, 0.8376], ["O", "2i", 0.2776, 0.548, 0.6088], ["O", "2i", 0.3091, 0.6998, 0.0104], ["O", "2i", 0.3273, 0.0759, 0.6454], ["O", "2i", 0.3716, 0.4823, 0.1155], ["O", "2i", 0.3857, 0.1902, 0.2266], ["O", "2i", 0.4559, 0.7055, 0.4767]], "relaxed_in": "r²SCAN", "before_relaxation": {"source": "a calculated one from the Open Quantum Materials Database", "space_group": "P-1", "cell": {"a": 6.386, "b": 8.307, "c": 9.105, "alpha": 112.28, "beta": 103.55, "gamma": 101.83}, "sites": [["Ba", "2i", 0.0536, 0.3692, 0.264], ["Ba", "2i", 0.2378, 0.9068, 0.2976], ["Zn", "2i", 0.4051, 0.2143, 0.0252], ["Sc", "2i", 0.317, 0.3279, 0.6555], ["B", "2i", 0.1681, 0.9657, 0.6753], ["B", "2i", 0.2744, 0.5216, 0.9859], ["B", "2i", 0.4464, 0.6903, 0.6199], ["O", "2i", 0.0124, 0.1793, 0.4573], ["O", "2i", 0.1398, 0.3805, 0.8279], ["O", "2i", 0.1676, 0.0017, 0.8368], ["O", "2i", 0.2767, 0.5496, 0.6101], ["O", "2i", 0.3053, 0.7022, 0.0114], ["O", "2i", 0.3296, 0.0754, 0.6462], ["O", "2i", 0.371, 0.4822, 0.1168], ["O", "2i", 0.3846, 0.1875, 0.2268], ["O", "2i", 0.4534, 0.7063, 0.475]]}}, "notes_on_the_results": {"notes": ["Through its 9 O, Ba1 shares a face with 1 Ba, edges with 2 Ba, 1 Zn, 3 Sc and 3 B, and corners with 3 Ba, 2 Zn and 3 B. Through its 10 O, Ba2 shares faces with 2 Ba and 1 Sc, edges with 2 Ba, 2 Sc and 3 B, and corners with 3 Ba, 3 Zn and 4 B. Through its 4 O, Zn shares an edge with 1 Ba, and corners with 5 Ba, 1 Sc and 4 B. Through its 6 O, Sc shares a face with 1 Ba, edges with 5 Ba, and corners with 1 Zn and 6 B. Through its 3 O, B1 shares edges with 3 Ba, and corners with 1 Ba, 1 Zn and 2 Sc. Through its 3 O, B2 shares an edge with 1 Ba, and corners with 3 Ba, 2 Zn and 2 Sc. Through its 3 O, B3 shares edges with 2 Ba, and corners with 3 Ba, 1 Zn and 2 Sc.", "The formation energy is relative to bcc Ba, hcp Zn, hcp Sc (ferromagnetic in r²SCAN, unlike the real metal; the moments lower that metal by about 40 meV per Sc atom), α-rhombohedral B and O₂ molecules.", "No moments survive from a start with parallel spins.", "The band gap is indirect, from the zone-boundary point k = (0.5, 0, 0) to Γ. The least direct gap lies at Γ. Here k is in the reciprocal axes of the conventional cell."]}, "run_times": {"relaxation_and_ground_state": ["The learned potential PET-MAD, first guess at the structure, which DFT may not use (32 atoms): 20 s on 4 vCPUs (AMD EPYC).", "r²SCAN single point, 2 runs (32 atoms): 18 s (36 k-points, spin-polarised) and 20 s (96 k-points) on 16 vCPUs (AMD EPYC).", "r²SCAN relaxation (32 atoms, 36 k-points, 5 steps): 20 s on 16 vCPUs (AMD EPYC).", "r²SCAN single point with band energies, 2 runs (32 atoms, 36 k-points): 19 s (bands at 52 k-points) and 32 s (bands at 144 k-points) on 16 vCPUs (AMD EPYC).", "Together these used 30 vCPU-minutes."]}}